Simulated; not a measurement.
{"formula": "C11H12ClNO3", "space_group": "P-1", "property": "spin–orbit splittings at the band edges", "method": {"name": "r²SCAN with spin–orbit coupling", "program": "dft", "known_error": "In our tests on 11 semiconductors with no atom heavier than tellurium, r²SCAN's split-off energies were typically 5% under the measured ones (in Carrier and Wei, arXiv:cond-mat/0403409), while its gaps are usually too narrow, and its spin splittings have had only one test against measurement (Sakano et al., arXiv:1205.3005)."}, "notes": ["The bands, and so the gap, were made self-consistent with spin–orbit coupling, with no atom moved.", "The crystal has an inversion, which with time reversal keeps every level twofold, so no band's spins are split.", "Coordinates of k are in the reciprocal axes of the conventional cell.", "The remaining notes are on the crystal's structure and ground state.", "In a crystal of molecules, the gap in r²SCAN+rVV10 was typically 35 to 45% narrower than by G₀W₀ in our tests."], "values": {"r²SCAN_gap_without_the_coupling_eV": 2.63, "r²SCAN_gap_with_the_coupling_eV": 2.63, "valence_top_at": "near k = (0.17, 0.25, 0.33)", "conduction_bottom_at": "near k = (0.42, −0.25, 0.42)", "valence_spin_splitting_meV": 0, "valence_spin_splitting_coefficient_α_eV_Å": 0, "conduction_spin_splitting_meV": 0, "conduction_spin_splitting_coefficient_α_eV_Å": 0}, "structure": {"cell": {"a": 6.731, "b": 8.732, "c": 9.447, "alpha": 74.4, "beta": 83.33, "gamma": 82.62}, "sites": [["C", "2i", 0.0331, 0.1956, 0.4733], ["C", "2i", 0.0837, 0.2988, 0.6781], ["C", "2i", 0.1071, 0.6172, 0.3308], ["C", "2i", 0.1526, 0.2058, 0.5796], ["C", "2i", 0.1571, 0.7205, 0.5321], ["C", "2i", 0.1986, 0.1506, 0.9239], ["C", "2i", 0.213, 0.3024, 0.7959], ["C", "2i", 0.2286, 0.6264, 0.436], ["C", "2i", 0.258, 0.3136, 0.0917], ["C", "2i", 0.2718, 0.4537, 0.9554], ["C", "2i", 0.3228, 0.1616, 0.0439], ["H", "2i", 0.0408, 0.144, 0.9666], ["H", "2i", 0.0849, 0.1251, 0.3956], ["H", "2i", 0.1027, 0.3129, 0.1407], ["H", "2i", 0.1591, 0.5427, 0.2565], ["H", "2i", 0.2178, 0.5666, 0.9824], ["H", "2i", 0.25, 0.0454, 0.8828], ["H", "2i", 0.3016, 0.1412, 0.5861], ["H", "2i", 0.3543, 0.3244, 0.1731], ["H", "2i", 0.371, 0.3068, 0.7496], ["H", "2i", 0.3757, 0.5604, 0.444], ["H", "2i", 0.428, 0.4601, 0.9066], ["H", "2i", 0.4828, 0.1549, 0.0065], ["O", "2i", 0.1494, 0.4413, 0.8466], ["O", "2i", 0.2209, 0.8102, 0.7296], ["O", "2i", 0.4559, 0.6589, 0.6415], ["N", "2i", 0.2857, 0.7304, 0.6421], ["Cl", "2i", 0.2997, 0.9874, 0.2002]], "relaxed_in": "r²SCAN+rVV10", "starting_structure": "a measured one from the Crystallography Open Database"}, "ground_state": {"method": "r²SCAN+rVV10", "program": "dft", "energy_above_hull_meV_per_atom": 343, "magnetic_order": "none"}, "notes_on_the_results": {"notes": ["Without the coupling, neither edge is a threefold level that lies clear of the other bands, so no split-off energy is given."]}, "run_times": {"this_property": ["r²SCAN single point, 2 runs (56 atoms): 7 s (18 k-points) and 18 s (80 k-points) on 16 vCPUs (AMD EPYC).", "r²SCAN single point with band energies, 3 runs (56 atoms, 18 k-points): from 11 s (bands at 30 k-points) to 20 s (bands at 94 k-points) on 16 vCPUs (AMD EPYC), summing to 49 s.", "r²SCAN+SOC single point with band energies (56 atoms, 18 k-points, with a search for the band edges over many further k-points): 24 s on 16 vCPUs (AMD EPYC).", "Together these used 26 vCPU-minutes."]}}